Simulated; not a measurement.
{"formula": "CsH3P2O6", "space_group": "P-1", "property": "effective masses", "method": {"name": "r²SCAN without spin–orbit coupling or phonons, as the bare bands' conductivity masses, averaged over each edge's carriers at 300 K", "program": "The DFT code and BoltzTraP2 26.3.1", "known_error": "We have no test on bands as narrow as its holes', whose masses depend strongly on the functional, and whose real carriers often hop as small polarons, while in our tests the electrons' masses of 12 semiconductors were 8% off HSE06's."}, "notes": ["A carrier's mass is the harmonic mean over directions.", "The distance to the next band is the least at one k-point, among the states within 0.1 eV of the edge.", "A density-of-states mass gives the effective density of states at 300 K, and can lie under the conductivity mass where a band isn't parabolic.", "Values are capped at 50 mₑ. A heavier mass is only rough, and the interpolation's noise can make it far too light.", "Coordinates of k are in the reciprocal axes of the conventional cell.", "The remaining notes are on the crystal's structure and ground state.", "The gap in r²SCAN is typically 20 to 30% too narrow, by our tests."], "values": {"electron_mass_mₑ": 1.6, "electron_masses_by_direction_mₑ": {"at 15° from [1−11]": 1.1, "at 11° from [110]": 1.8, "at 5° from [1−1−1]": 2.4}, "electron_density_of_states_mass_mₑ": 1.6, "effective_density_of_conduction_states_at_300_K_per_cm3": 4.9e+19, "conduction_bottom_at": "Γ", "distance_to_the_next_conduction_band_eV": 0.09, "hole_mass_mₑ": 21, "hole_masses_by_direction_mₑ": {"at 11° from [011]": 9.5, "at 11° from the normal to the bc plane": 44, "at 3° from [01−1]": "over 50"}, "hole_density_of_states_mass_mₑ": 16, "effective_density_of_valence_states_at_300_K_per_cm3": 1.5e+21, "valence_top_at": "zone-boundary point k = (0, 0.5, 0)", "distance_to_the_next_valence_band_eV": 0.27}, "structure": {"cell": {"a": 7.468, "b": 7.588, "c": 7.822, "alpha": 88.66, "beta": 64.75, "gamma": 61.62}, "sites": [["Cs", "2i", 0.0403, 0.3026, 0.2704], ["H", "2i", 0.0901, 0.7945, 0.2584], ["H", "2i", 0.3841, 0.2107, 0.8257], ["H", "2i", 0.4585, 0.7097, 0.6775], ["P", "2i", 0.3482, 0.0323, 0.6356], ["P", "2i", 0.4552, 0.5712, 0.1435], ["O", "2i", 0.1384, 0.2105, 0.6382], ["O", "2i", 0.2398, 0.7944, 0.1977], ["O", "2i", 0.3446, 0.41, 0.876], ["O", "2i", 0.3353, 0.8346, 0.6458], ["O", "2i", 0.3828, 0.4503, 0.2873], ["O", "2i", 0.4002, 0.0672, 0.8009]], "relaxed_in": "r²SCAN", "starting_structure": "a calculated one from the Materials Project"}, "ground_state": {"method": "r²SCAN", "program": "dft", "energy_above_hull_meV_per_atom": 38, "magnetic_order": "none"}, "notes_on_the_results": {"notes": ["Holes, whose edge lies at the zone-boundary point k = (0, 0.5, 0): 9.51 mₑ at 11° from [011], 43.6 at 11° from the normal to the bc plane and 83 at 3° from [01−1], with a harmonic mean of 21.4. Their density-of-states mass, with all bands and valleys, is 15.5 mₑ. At the edge's own wavevector, the next band lies 0.38 eV lower. Among the states within 0.1 eV of the edge, that vertical distance falls to about 0.27 eV."]}, "run_times": {"this_property": ["r²SCAN single point with band energies, 5 runs (24 atoms, 3×3×3 k-mesh): from 12 s (bands at 165 k-points) to 20 s (bands at 307 k-points) on 16 vCPUs (AMD EPYC), summing to 80 s.", "r²SCAN single point with band energies (24 atoms, 3×3×3 k-mesh, bands at 1 k-point): 9 s on 4 vCPUs (AMD EPYC).", "BoltzTraP2, band interpolation and Boltzmann transport (24 atoms, 5 bands, 524 irreducible k-points): 7 s on 4 vCPUs (AMD EPYC).", "Together these used 22 vCPU-minutes."]}}